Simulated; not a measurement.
{"formula": "GaNb4Se8", "space_group": "F-43m", "property": "phonon-limited electrical resistivity", "method": {"name": "An attempt at harmonic phonons and their coupling to the electrons by linear response in r²SCAN, without spin–orbit coupling", "program": "dft", "known_error": "In our tests, several metals that have been made had an imaginary phonon in PBEsol, and of the 48 that didn't, three had one in r²SCAN."}, "notes": ["The run wasn't on the structure given, but on the one to which it relaxes again in r²SCAN without moments."], "caution": "The crystal's structure or ground state is in some doubt; see the notes after the results.", "structure": {"cell": {"a": 10.492}, "sites": [["Ga", "4a", 0, 0, 0], ["Nb", "16e", 0.3973, 0.3973, 0.3973], ["Se", "16e", 0.134, 0.134, 0.134], ["Se", "16e", 0.6343, 0.6343, 0.6343]], "relaxed_in": "r²SCAN", "starting_structure": "a measured one from the Crystallography Open Database"}, "values": {"resistivity_300K_microohm_cm": null}, "ground_state": {"method": "r²SCAN", "program": "dft", "energy_above_hull_meV_per_atom": 10, "magnetic_order": "ferromagnetic", "kind_of_order_is_decided_in_this_method": false}, "notes_on_the_results": {"notes": ["No value is given. The ground state has moments, which a run in PBEsol didn't keep, and this calculation is of the crystal without them.", "In r²SCAN it has an imaginary harmonic phonon, of 11.6i meV at q = (1, 0, 0) in the reciprocal axes of the cell that is given. The crystal may distort, or be held by its atoms' own motion, or the functional may be wrong. Over the two modes of that frequency, Nb has 59% of the atoms' mean square displacement and Se 41%. Of the mean square motion between Nb and its nearest neighbours (Se), 2% is along the bonds and the rest across them.", "The remaining notes are on the crystal's structure and ground state.", "The magnetic order is undecided, since the lowest states are too close to rank with confidence. DFT often gives a metal weak moments that the real one lacks, so this one's may not be real."]}, "run_times": {"this_property": ["r²SCAN single point, 2 runs (13 atoms): 10 s (3×3×3 k-mesh) and 31 s (7×7×7 k-mesh) on 4 vCPUs (Intel Xeon).", "r²SCAN relaxation (13 atoms, 5×5×5 k-mesh, 3 steps): 20 s on 4 vCPUs (Intel Xeon).", "r²SCAN DFPT electron–phonon coupling with its ground state, Boltzmann resistivity and Eliashberg equations, stopped early after an imaginary phonon (13 atoms, 4×4×4 k-mesh, 2×2×2 q-mesh): 2.2 min on 60 vCPUs (Intel Xeon).", "Together these used 2.3 vCPU-hours."]}}